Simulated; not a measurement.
{"formula": "TaRu7", "space_group": "P-6m2", "property": "Mössbauer parameters", "of": {"nucleus": "99Ru"}, "method": {"name": "r²SCAN", "program": "dft", "known_error": "In our tests its isomer shifts missed 11 measured ones by 0.06 mm/s on average, of a range of 1.9."}, "notes": ["The parameters are for atoms at rest. Velocities are for the γ ray of 89.4 keV. The coupling is eQVzz, for the excited level's tabulated quadrupole moment Q of +231 mb (Stone, IAEA, INDC(NDS)-0833, 2021). A site's number counts its element's sites in the structure's order.", "The isomer shift is against Ru metal, from the density at the nucleus by a straight line that is fitted to the measured shifts of 11 sites. Four of those are complex ions, which we calculated in salts of our own choice. We haven't compared this nucleus's calculated couplings with measured ones.", "Spin–orbit coupling is left out, which can move the gradients at and beside Ta. In our tests it moved some heavy elements' by next to nothing, and Bi's in Bi₂Se₃ by over half."], "structure": {"cell": {"a": 5.467, "c": 4.331}, "sites": [["Ta", "1a", 0, 0, 0], ["Ru", "1d", "1/3", "2/3", 0.5], ["Ru", "3j", 0.4965, 0.5035, 0], ["Ru", "3k", 0.8284, 0.1716, 0.5]], "relaxed_in": "r²SCAN", "starting_structure": "an ordered model of a disordered alloy, made by putting other elements into a structure from the Materials Project or the Crystallography Open Database and relaxing it with the learned potential PET-OMat"}, "values": {"sites": {"Ru1": {"isomer_shift_mm_per_s": 0.02, "quadrupole_coupling_mm_per_s": -0.11, "Vzz_1e21_V_per_m2": -1.46, "asymmetry": 0, "Vzz_axis": "along c"}, "Ru2": {"isomer_shift_mm_per_s": 0.04, "quadrupole_coupling_mm_per_s": -0.13, "Vzz_1e21_V_per_m2": -1.72, "asymmetry": 0.8, "Vzz_axis": "at right angles to c (towards a neighbouring Ta)"}, "Ru3": {"isomer_shift_mm_per_s": 0.02, "quadrupole_coupling_mm_per_s": 0.36, "Vzz_1e21_V_per_m2": 4.62, "asymmetry": 0.65, "Vzz_axis": "at right angles to c (towards a neighbouring Ru)"}}, "mean_isomer_shift_mm_per_s": 0.02}, "ground_state": {"method": "r²SCAN", "program": "dft", "energy_above_hull_meV_per_atom": 39, "magnetic_order": "none"}, "notes_on_the_results": {"notes": ["By Löwdin's projections, Ru1's d orbitals hold 7.18 electrons, and dxy + dx²−y² − (dxz + dyz)/2 − dz² is +0.01, with z along the axis of Vzz; Ru2's d orbitals hold 7.22 electrons, and dxy + dx²−y² − (dxz + dyz)/2 − dz² is −0.16, with z along the axis of Vzz; Ru3's d orbitals hold 7.22 electrons, and dxy + dx²−y² − (dxz + dyz)/2 − dz² is +0.14, with z along the axis of Vzz. These counts move charge from anions to cations, so they compare only between sites with like neighbours, and to about 0.03 electron. A positive imbalance makes Vzz more positive, but uneven p orbitals, which aren't counted, often outweigh it."]}, "run_times": {"this_property": ["r²SCAN single point with electric field gradients (8 atoms, 4,275 k-points): 17 s on 16 vCPUs (AMD EPYC).", "r²SCAN single point with electric field gradients (8 atoms, 2,160 k-points): 45 s on 4 vCPUs (Intel Xeon).", "r²SCAN single point (8 atoms, 972 k-points): 29 s on 4 vCPUs (AMD EPYC).", "Together these used 9.5 vCPU-minutes."]}}